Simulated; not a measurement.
{"formula": "La2Rh3ZnGe4", "space_group": "P-4m2", "property": "optical response and colour of a metal", "method": {"name": "r²SCAN", "program": "dft", "known_error": "In our tests on 21 metals, its reflectance near 633 nm missed the measured one by 4 percentage points in the median, but by 19 to 28 in copper, TiN and AuAl₂, and in an earlier test by 38 in VN."}, "notes": ["The spectrum is that of independent particles, without local fields or spin–orbit coupling. The free electrons' damping isn't calculated, but taken as 0.1 eV. The transitions between bands are smeared by 0.1 eV, and their lifetimes, which would smooth peaks and dips, are left out.", "A reflectance is a flat surface's at normal incidence, and the colour is that of its mirror reflection in daylight. They and ε are means over polarisations. The film is free-standing and has that mean ε, and the sunlight is AM1.5G. The sphere is far smaller than the wavelength, and a value for a range is a mean over photon energy.", "r²SCAN misplaces the f levels of La, so the transitions from or to them are unreliable.", "The lowest plasmon is taken as the first energy at which ε₁ rises through zero with an ε₂ under 2, or under 5 if that zero is sharp. The strongest peak of energy loss can lie far higher. Over 8 eV ε₁ often grazes zero, so the plasmon can be many eV wide, and another zero could have counted. Its energy hasn't been tested against measurement."], "values": {"unscreened_plasma_energy_of_free_electrons_eV": 3.99, "least_unscreened_plasma_energy_over_polarisations_eV": 2.41, "polarisation_of_plasmon_and_onset": "across c", "lowest_plasmon_eV": 14.98, "interband_onset_eV": null, "reflectance_percent": {"450 nm": 42, "550 nm": 45, "633 nm": 51, "650 nm": 52}, "permittivity_at_633_nm": {"ε1": -2.7, "ε2": 12}, "interband_ε2": {"0.5 eV": 73, "0.75 eV": 44, "1 eV": 32, "1.25 eV": 28, "1.5 eV": 18, "2 eV": 12, "3 eV": 9.0, "5 eV": 7.8}, "plasmonic_quality_−ε1/ε2_at_633_nm": 0.23, "colour_CIELAB": {"L*": 74, "a*": 2, "b*": 5, "C*": 6}, "sunlight_absorbed_by_an_opaque_piece_percent": 41, "daylight_through_a_10_nm_film_percent": 37, "width_of_hyperbolic_range_eV": 0.0, "absorption_of_a_small_sphere_in_water_um2_per_um3": {"400 to 700 nm": 22, "700 to 1350 nm": 6.2}, "mean_interband_ε2_from_800_to_2500_nm": 36}, "structure": {"cell": {"a": 4.319, "c": 10.136}, "sites": [["La", "2g", 0, 0.5, 0.2544], ["Rh", "1a", 0, 0, 0], ["Rh", "2g", 0, 0.5, 0.6206], ["Zn", "1b", 0.5, 0.5, 0], ["Ge", "1c", 0.5, 0.5, 0.5], ["Ge", "1d", 0, 0, 0.5], ["Ge", "2g", 0, 0.5, 0.8637]], "relaxed_in": "r²SCAN", "starting_structure": "a calculated one from the Alexandria database"}, "ground_state": {"method": "r²SCAN", "program": "dft", "energy_above_hull_meV_per_atom": 45, "magnetic_order": "none"}, "notes_on_the_results": {"notes": ["The free electrons' plasma energy is 3.99 eV (4.6 across c and 2.4 along c). The plasmon is given for light polarised across c, where the crystal conducts best. That polarisation's ε₁ first rises through zero at 2.55 eV, but with an ε₂ of 11 that is too damped to count as a plasmon. The lowest zero that is sharp, or has little loss, is the plasmon at 14.98 eV.", "For light polarised across c, the ε₂ of the transitions between bands is already over 1 at 0.3 eV, the lowest energy that is looked at, so no onset is given. A clear window, in which it stays under 1 just above the plasmon, is looked for only where the plasmon lies under 5 eV.", "At 633 nm, depending on the polarisation, it reflects 49% across c and 53% along c, a contrast of 4 points.", "The absorption of a small sphere of it in water has no strong, clear peak between 0.5 and 5 eV, but rises to 54 μm² per μm³ by 5 eV. The sphere's plasmon needs ε₁ near −3.5 and a small ε₂.", "From 4.59 eV to 5.09 eV, ε₁ is negative for one polarisation and positive for another, and that is the widest of several such stretches. But to count as hyperbolic it has to be larger in size than ε₂ in both, and no such range is 0.05 eV wide. Within that stretch it comes nearest at 4.83 eV, where ε is 1.5 + 8.8i across c and −1.4 + 8.5i along c."]}, "run_times": {"this_property": ["r²SCAN single point with independent-particle optics (10 atoms, 294 k-points, 147-point k-mesh for the optics, 169 bands, k·p interpolation between the k-points): 1.9 min on 4 vCPUs (AMD EPYC)."]}}